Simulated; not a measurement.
{"formula": "CdBeTe2", "space_group": "I-42d", "property": "point defect", "of": {"defect": "N on Te's site"}, "method": {"name": "r²SCAN+rVV10 supercell at one k-point, searched from several starting structures in PBEsol, corrected for its size, and set against HSE06's band edges", "program": "VASP 6.6.1, with our DFT code for the band edges and the permittivity, and pydefect 0.10.1 for the correction", "known_error": "Twenty-four acceptors' levels were 0.26 eV from measured ones on average, and mostly too deep; formation energies were 0.5 eV off for Schottky and Frenkel pairs, nearly all in halides, and a like calculation of neutral oxygen vacancies was 0.8 eV off."}, "notes": ["Charges from +1 to −1 were calculated, in a supercell of 48 atoms whose images lie 11.4 Å apart. There, at one mean-value k-point, away from Γ, VASP relaxed nine defect structures with PBEsol, and then, with r²SCAN+rVV10, the best at each charge that the defect held. A relaxation stops, often at its first step in the second functional, once it is predicted to gain under 4 meV more in the first or 8 meV in the second, and that gain is counted. One that runs out of steps may have up to 50 meV left. The size correction (after Kumagai and Oba) uses a static permittivity of 9.6 to 10.0 by axis.", "N₂ is taken as no richer than at 1000 K and 1 bar, and all else is at 0 K.", "The remaining notes are on the crystal's structure and ground state.", "The gap in r²SCAN+rVV10 is typically 20 to 30% too narrow, by our tests.", "With spin–orbit coupling a gap in r²SCAN+rVV10 is usually too narrow, so it needn't be nearer the real one than the gap without."], "caution": "Some of these results are doubtful; see the notes after them.", "structure": {"cell": {"a": 6.141, "c": 11.774}, "sites": [["Cd", "4a", 0, 0, 0], ["Be", "4b", 0, 0, 0.5], ["Te", "8d", 0.3002, 0.25, 0.125]], "relaxed_in": "r²SCAN+rVV10", "starting_structure": "a calculated one from the Alexandria database"}, "values": {"host_band_gap_eV": 2.73, "stable_charges": [0, -1], "transition_levels": [{"charges": "0/-1", "above_valence_band_eV": 0.06, "below_conduction_band_eV": 2.68, "kind": "shallow acceptor"}], "formation_energy_with_fermi_level_at_valence_band_top_eV": {"+1": 4.42, "0": 3.8, "-1": 3.86}, "formation_energy_with_fermi_level_in_mid_gap_eV": 2.49, "growth_for_these_energies": {"favours_the_defect": "most", "chemical_potentials_from_elements_at_0_K_eV": {"N": -1.77, "Te": 0.0}, "in_equilibrium_with": ["the phases into which the crystal would decompose, in its place", "elemental Te", "solid BeTe from the Materials Project", "solid Be₃N₂ from the Materials Project"]}}, "ground_state": {"method": "r²SCAN+rVV10", "program": "our DFT code", "energy_above_hull_meV_per_atom": 18, "magnetic_order": "none"}, "notes_on_the_results": {"notes": ["Aligned by the mean electrostatic potential, HSE06's valence-band top lies 0.25 eV below r²SCAN+rVV10's, and its conduction-band bottom 0.19 eV above r²SCAN+rVV10's, whose gap is 2.29 eV with the supercell's settings. These values leave out spin–orbit coupling, which narrows the ground state's gap by 0.26 eV. Unless it is said below, a deep level stays put while those edges move, so its depth changes by that edge's shift.", "The level (0/−1) is shallow: no deeper state of its hole was found by a search that began in PBEsol, and a hydrogen-like model with a calculated band mass of 0.41 free-electron masses binds it by roughly 0.056 eV. No positive state was found to be stable in the gap (though the crossing (+1/−1) lies only 0.28 eV inside the valence band).", "At a charge of −1, it has 2 Be at 1.63 Å and 2 Cd at 2.29 Å, where Te had 2 Be at 2.46 Å and 2 Cd at 2.81 Å, and 2 Be atoms have moved 0.8 Å towards the defect's site.", "At a charge of +1 it or the atoms near it can rearrange, but the best such structure that was found misses being stable by 0.62 eV where it comes nearest: it has 2 Be at 1.66 Å and 1 Cd at 2.43 Å, where Te had 2 Be at 2.46 Å and 2 Cd at 2.81 Å (of which 1 Cd is now 4.46 Å away), and lies 1.1 Å off the site, and one Be atom has moved 1.0 Å towards the defect's site.", "These energies put the crystal 18 meV per atom above its competing phases of other formulas, which is within the functional's error, so it is taken as level with them, which narrows the chemical potentials' range or fixes them.", "Only the nearest neighbours are listed, so longer bonds may be left out. HSE06 often makes so wide a gap too narrow, by a few tenths of an eV or, in the widest, by over 2 eV, so levels may lie further from one edge or both than is given, and one just inside the true gap may be missed. The edges' error also passes into the formation energies of charged states, and of those with a shallow or localised carrier."]}, "run_times": {"this_property": ["Our DFT code, r²SCAN single point, 2 runs (8 atoms): 7 s (75 k-points) and 13 s (200 k-points) on 4 vCPUs (AMD EPYC).", "Our DFT code, r²SCAN single point with band energies, 3 runs (8 atoms, 75 k-points): from 10 s (bands at 9 k-points) to 19 s (bands at 49 k-points) on 4 vCPUs (AMD EPYC), summing to 39 s.", "Our DFT code, HSE06 single point with band energies (8 atoms, 75 k-points, bands at 3 k-points): 84 s on 16 vCPUs (AMD EPYC).", "Our DFT code, r²SCAN single point with band energies (8 atoms, 5×5×5 k-mesh, bands at 4 k-points): 8 s on 4 vCPUs (AMD EPYC).", "Our DFT code, r²SCAN DFPT Γ-point phonons, permittivity and Born charges with their ground state (8 atoms, 75 k-points, further k-points of its own for the field's response): 38 s on 16 vCPUs (AMD EPYC).", "pydefect, finite-size charge corrections, 9 runs: 2 to 3 s each on 4 vCPUs, summing to 19 s.", "Its runs, timed or not, include those on the perfect crystal, and any on an element, but not those behind its hull of competing phases."]}}